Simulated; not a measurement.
{"formula": "YFe11Si", "space_group": "C2/m", "property": "Bader charges", "method": {"name": "r²SCAN, with Bader's analysis of the density", "program": "our DFT code", "known_error": "In our tests on over 100 crystals, our DFT code's and VASP's mean charges of an element differed by 0.01 e in the median, and by about 0.3 e at most, in perchlorates, where our DFT code's match a calculation with all the electrons."}, "notes": ["Sites are numbered by element in the order of the structure's list, and are given only where an element's atoms differ by 0.05 e or more.", "A Bader charge is not an oxidation state: in a salt it's usually smaller, and in an alloy it also counts how the atoms share the space.", "Our own script averages the atoms' charges, and gives any maximum of the density on a bond between two like atoms of a non-metal or metalloid to those atoms.", "Electrons between the atoms, as in an electride, count as an atom's unless the density has a maximum there.", "The remaining notes are on the crystal's structure and ground state.", "r²SCAN puts the magnetic metals Cr, Fe and Co too low in energy beside many of their compounds, so one that has been made can seem unstable, most of all where that element is among its competing phases.", "r²SCAN can give a metal moments that are too large, or that the real one lacks, and can choose the wrong order."], "structure": {"cell": {"a": 4.788, "b": 11.878, "c": 6.473, "beta": 112.22}, "sites": [["Y", "2a", 0, 0, 0], ["Fe", "2d", 0, 0.5, 0.5], ["Fe", "4e", 0.25, 0.25, 0], ["Fe", "8j", 0.1143, 0.3868, 0.2263], ["Fe", "8j", 0.1825, 0.1794, 0.3591], ["Si", "2c", 0, 0, 0.5]], "relaxed_in": "r²SCAN", "starting_structure": "a calculated one from the Alexandria database"}, "values": {"mean_charges_e": {"Y": 1.68, "Fe": -0.1, "Si": -0.57}, "charges_of_unlike_sites_e": {"Fe1": -0.24, "Fe2": -0.25, "Fe3": -0.18, "Fe4": 0.09}, "mean_basin_volumes_Å3": {"Y": 14.2, "Fe": 12.9, "Si": 14.8}}, "ground_state": {"method": "r²SCAN", "program": "our DFT code", "energy_above_hull_meV_per_atom": 63, "magnetic_order": "ferromagnetic"}, "run_times": {"this_property": ["Our DFT code, r²SCAN single point with Bader charges (13 atoms, 640 k-points, spin-polarised): 1.9 min on 16 vCPUs (AMD EPYC)."]}}